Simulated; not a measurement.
{"material": "amorphous Zr₀.₈Si₀.₂O₂ on monolayer WS₂", "family": "amorphous insulators on monolayer channels", "design": {"channel": "WS2", "host": "Zr", "guest": "Si", "share": 0.2, "nitrogen": 0}, "what": "one periodic stack of amorphous Zr₀.₈Si₀.₂O₂ and monolayer WS₂, with two interfaces", "formula": "W12Zr32H8O84S24Si8", "method": "A stack is periodic, with one perfect trigonal prismatic sheet of 12 formula units between the two faces of a film of the insulator. The film was melted and quenched alone by the learned potential PET-MAD, with every mass set to 25 u, and four hydrogens on each face, which extra anions balance (two H₂O in an oxide). Restraints kept it within 21 Å, the anions apart, and each hydrogen on an anion near its face. That potential, with D3's dispersion, laid the sheet on the film and set the stack's height. Then r²SCAN+rVV10 relaxed its atoms for up to about eight steps at Γ, and r²SCAN at one other k-point lined up the sheet and the film's middle by the potentials at their atoms. The insulator's edges are medians over 6 cells of the glass alone, which PET-MAD quenched and r²SCAN relaxed. They are from PBE0 with 1/ε∞ of exact exchange, in one snapshot of PET-MAD's zero-point and 300 K vibrations. The sheet is cut from the 2H crystal, as r²SCAN+rVV10 relaxes that. Its edges are the free sheet's in HSE06, each moved as spin–orbit coupling moves r²SCAN's. The code is our DFT code, but for the crystal, the spin–orbit shifts and the glass's ε∞, which are VASP's.", "check_against_measurements": {"summary": "This method failed its check, against 20 barriers for holes by photoemission on MoS₂ and WS₂ of one or more layers. A change of insulator was 1.31 eV off (root mean square), where 0.5 was allowed and predicting no change gives 1.28. The values were 1.0 eV off, and the worst, one each of TiO₂ and ZnO, 2.5 eV. Three changes of channel on silica were 0.95 eV off, against 0.57. Six conduction edges by internal photoemission were from 0.4 eV too low to 1.4 eV too high. These figures are from before hydrogen was tethered to the anions in the melt. The channel's gap, which the barrier for electrons subtracts, is unchecked, as are the density, the permittivity and the bonds.", "properties": {}}, "caveats": ["The barriers rest on the dipoles of the film's faces, which the potential and the assumed amount of hydrogen set, and the standard errors leave that out. The potential feels no long-range field, and nothing keeps a film unpolarised. So a stack's barriers are for the film's middle, between faces whose own can differ by 2 eV. An insulator that is grown on a sheet may meet it quite differently, and its screening of the sheet's gap isn't included.", "A stack has a gap if r²SCAN gives it over 0.3 eV at its one k-point. The others are averaged in, and the mean is unsound if they are the majority.", "By our own rule, a cell is partly crystallised if its cations' strongest Bragg peak is over half a perfect crystal's. Glassy ones have 0.15 to 0.4 of it, and some lie between.", "The hybrid's gaps of these glasses can miss those of real films by about 2 eV either way. Silica's is 9.9 eV against a measured 8.9 (Afanas'ev and Stesmans, 2000).", "The quick quench leaves defects in some films, such as molecules of water, or silicon with under four anions."], "against_photoemission": "This very pair wasn't compared. In the check's ZrO₂ on monolayer WS₂, the barrier for holes is 0.57 eV below one group's measured value. This design may miss by another amount.", "this_stack": {"electron_barrier_ev": 1.81, "hole_barrier_ev": 2.201, "r2scan_gap_at_one_k_point_ev": 2.488}, "mean_of_all_stacks": {"electron_barrier_ev": 1.439, "hole_barrier_ev": 2.573, "percent_with_a_gap": 100.0}, "partly_crystallised": false, "strongest_bragg_peak_of_the_cations": 0.281, "closest_pair_across_without_hydrogen": {"atoms": "S–O", "angstrom": 3.06}, "hydrogens_on_no_anion": 0, "quench_ps": 13.8, "structure_from_learned_potential": {"lattice_angstrom": [[10.97, 0.0, 0.0], [-5.485, 9.5, 0.0], [0.0, 0.0, 25.736]], "sites_fractional": [["W", 0.1673, 0.6586, 0.0636], ["S", 0.8343, 0.326, 0.0031], ["S", 0.8336, 0.3255, 0.1243], ["W", 0.3345, 0.9922, 0.0634], ["S", 0.0006, 0.6576, 0.0026], ["S", 0.0009, 0.6601, 0.1239], ["W", 0.1671, 0.1583, 0.063], ["S", 0.8339, 0.8256, 0.0022], ["S", 0.8361, 0.8266, 0.1221], ["W", 0.3329, 0.4913, 0.0635], ["S", 0.0011, 0.1597, 0.0025], ["S", 0.0009, 0.1583, 0.1238], ["W", 0.5012, 0.8267, 0.0635], ["S", 0.1675, 0.4921, 0.0029], ["S", 0.168, 0.4927, 0.1244], ["W", 0.501, 0.3253, 0.0635], ["S", 0.1687, 0.9927, 0.0022], ["S", 0.1678, 0.9925, 0.1237], ["W", 0.6678, 0.6583, 0.063], ["S", 0.3346, 0.3258, 0.0027], ["S", 0.3331, 0.3243, 0.1235], ["W", 0.8342, 0.9932, 0.0628], ["S", 0.5004, 0.6587, 0.0035], ["S", 0.5006, 0.659, 0.1231], ["W", 0.6674, 0.1584, 0.0635], ["S", 0.3343, 0.8253, 0.0029], ["S", 0.3345, 0.8259, 0.1242], ["W", 0.8343, 0.4926, 0.0637], ["S", 0.5011, 0.159, 0.0028], ["S", 0.5009, 0.1587, 0.124], ["W", 0.0024, 0.8256, 0.0626], ["S", 0.6677, 0.4918, 0.0028], ["S", 0.6669, 0.4928, 0.1241], ["W", 0.001, 0.3259, 0.0637], ["S", 0.6672, 0.9922, 0.0025], ["S", 0.6681, 0.992, 0.1242], ["O", 0.8608, 0.6027, 0.3245], ["O", 0.7144, 0.5788, 0.5009], ["O", 0.223, 0.4749, 0.6239], ["O", 0.9767, 0.5064, 0.4113], ["Zr", 0.9558, 0.0621, 0.5204], ["Zr", 0.6825, 0.8619, 0.2903], ["O", 0.2686, 0.6662, 0.8145], ["O", 0.2795, 0.1413, 0.3214], ["Zr", 0.2721, 0.972, 0.7537], ["O", 0.3239, 0.9457, 0.2789], ["Zr", 0.137, 0.0273, 0.378], ["O", 0.0115, 0.0609, 0.6651], ["Si", 0.4247, 0.5299, 0.5136], ["Zr", 0.888, 0.3927, 0.646], ["Zr", 0.8375, 0.3116, 0.4492], ["O", 0.1872, 0.7165, 0.3648], ["Zr", 0.7548, 0.749, 0.4557], ["O", 0.2934, 0.111, 0.8077], ["Zr", 0.6662, 0.787, 0.5803], ["O", 0.5761, 0.7419, 0.4224], ["O", 0.4934, 0.4353, 0.3166], ["O", 0.712, 0.8481, 0.6715], ["Zr", 0.2123, 0.9954, 0.6111], ["O", 0.2281, 0.2897, 0.7314], ["O", 0.7497, 0.7686, 0.3434], ["Zr", 0.6786, 0.1299, 0.339], ["O", 0.805, 0.6263, 0.7245], ["O", 0.5431, 0.6966, 0.5181], ["O", 0.5372, 0.6995, 0.8823], ["O", 0.7312, 0.3597, 0.5127], ["Zr", 0.44, 0.6563, 0.817], ["O", 0.086, 0.39, 0.7917], ["O", 0.7811, 0.9942, 0.5763], ["Zr", 0.2405, 0.0824, 0.4908], ["O", 0.442, 0.9704, 0.7327], ["O", 0.9267, 0.763, 0.411], ["O", 0.0194, 0.8857, 0.3225], ["Zr", 0.3206, 0.3221, 0.266], ["O", 0.3108, 0.7202, 0.6837], ["O", 0.4104, 0.1803, 0.716], ["O", 0.2992, 0.2084, 0.422], ["Zr", 0.485, 0.5743, 0.3738], ["O", 0.3895, 0.202, 0.2338], ["O", 0.3796, 0.4893, 0.2238], ["Zr", 0.877, 0.6423, 0.5605], ["O", 0.727, 0.349, 0.7092], ["O", 0.73, 0.2036, 0.616], ["O", 0.3389, 0.4363, 0.8191], ["O", 0.2654, 0.9317, 0.5396], ["O", 0.484, 0.7075, 0.3171], ["O", 0.8487, 0.8191, 0.5317], ["O", 0.2706, 0.71, 0.5801], ["O", 0.5735, 0.961, 0.2873], ["O", 0.2743, 0.519, 0.5067], ["Zr", 0.381, 0.2961, 0.7728], ["Si", 0.3149, 0.647, 0.6299], ["Zr", 0.1506, 0.265, 0.6629], ["O", 0.5732, 0.8693, 0.7888], ["O", 0.1963, 0.2501, 0.51], ["O", 0.7969, 0.3489, 0.317], ["Zr", 0.5224, 0.8406, 0.7082], ["Zr", 0.5561, 0.153, 0.6779], ["Si", 0.8878, 0.7513, 0.3481], ["O", 0.1011, 0.0209, 0.5534], ["Zr", 0.5734, 0.9175, 0.4576], ["O", 0.4539, 0.2024, 0.5089], ["O", 0.1969, 0.6365, 0.2744], ["O", 0.0452, 0.043, 0.4522], ["Si", 0.3828, 0.1096, 0.2848], ["Zr", 0.1876, 0.3074, 0.4348], ["O", 0.1052, 0.7684, 0.7623], ["O", 0.715, 0.6555, 0.6122], ["O", 0.2827, 0.4708, 0.3855], ["O", 0.6564, 0.308, 0.4092], ["O", 0.668, 0.047, 0.693], ["O", 0.7709, 0.9432, 0.4707], ["O", 0.8428, 0.0805, 0.3038], ["O", 0.6815, 0.7792, 0.2241], ["O", 0.0125, 0.2102, 0.5865], ["O", 0.426, 0.0423, 0.619], ["O", 0.3112, 0.7734, 0.4746], ["Zr", 0.5943, 0.1631, 0.5513], ["O", 0.0372, 0.3617, 0.3217], ["Zr", 0.8382, 0.0726, 0.6491], ["O", 0.6488, 0.5373, 0.4018], ["O", 0.0139, 0.6696, 0.5061], ["O", 0.0327, 0.5506, 0.7006], ["O", 0.534, 0.9724, 0.3893], ["Si", 0.4535, 0.3582, 0.6119], ["Zr", 0.3456, 0.7913, 0.3114], ["O", 0.2055, 0.9349, 0.4313], ["Zr", 0.6386, 0.6313, 0.6871], ["Zr", 0.6637, 0.4126, 0.3418], ["O", 0.4789, 0.4477, 0.6652], ["O", 0.9958, 0.2825, 0.4822], ["Zr", 0.077, 0.5663, 0.7782], ["Si", 0.0088, 0.2046, 0.3139], ["O", 0.5026, 0.9294, 0.538], ["Zr", 0.0204, 0.5281, 0.3239], ["O", 0.9671, 0.275, 0.6803], ["O", 0.8692, 0.4897, 0.7947], ["O", 0.6799, 0.1229, 0.4866], ["O", 0.9589, 0.5026, 0.2359], ["Si", 0.3316, 0.8288, 0.5346], ["Zr", 0.1135, 0.7169, 0.4392], ["Si", 0.7483, 0.4664, 0.7542], ["O", 0.0403, 0.7931, 0.6097], ["O", 0.1657, 0.9345, 0.6869], ["O", 0.5954, 0.4324, 0.7746], ["Zr", 0.0059, 0.7177, 0.6851], ["O", 0.2926, 0.2221, 0.6187], ["O", 0.1097, 0.2169, 0.2659], ["O", 0.5142, 0.6576, 0.7397], ["O", 0.5688, 0.3094, 0.6082], ["O", 0.069, 0.174, 0.368], ["O", 0.5354, 0.1946, 0.3141], ["O", 0.4847, 0.7056, 0.6281], ["O", 0.8178, 0.1814, 0.3954], ["Zr", 0.5889, 0.3876, 0.4675], ["O", 0.974, 0.453, 0.5746], ["Zr", 0.1042, 0.3938, 0.55], ["O", 0.8627, 0.5577, 0.6345], ["O", 0.4515, 0.4512, 0.5624], ["O", 0.4392, 0.4584, 0.4609], ["H", 0.8984, 0.4111, 0.221], ["H", 0.7429, 0.7875, 0.1957], ["H", 0.4608, 0.5821, 0.2223], ["H", 0.0535, 0.5388, 0.2221], ["H", 0.0398, 0.3056, 0.7711], ["H", 0.2374, 0.4065, 0.8109], ["H", 0.5802, 0.9526, 0.8038], ["H", 0.5389, 0.6885, 0.9193]]}, "structure_after_r2scan": {"lattice_angstrom": [[10.97, 0.0, 0.0], [-5.485, 9.5, 0.0], [0.0, 0.0, 25.736]], "sites_fractional": [["W", 0.175, 0.62, 0.0603], ["S", 0.8414, 0.2872, 0.9996], ["S", 0.8415, 0.2872, 0.1215], ["W", 0.3417, 0.9538, 0.0606], ["S", 0.0084, 0.6198, 0.9992], ["S", 0.0089, 0.621, 0.1212], ["W", 0.1747, 0.12, 0.0603], ["S", 0.8419, 0.7873, 0.9993], ["S", 0.8438, 0.7874, 0.1201], ["W", 0.3402, 0.4525, 0.0603], ["S", 0.0082, 0.1206, 0.9994], ["S", 0.0081, 0.1202, 0.1215], ["W", 0.5086, 0.7881, 0.0603], ["S", 0.1743, 0.4533, 0.9992], ["S", 0.1746, 0.4534, 0.1215], ["W", 0.5079, 0.2868, 0.0606], ["S", 0.1759, 0.9541, 0.9992], ["S", 0.1751, 0.9538, 0.1215], ["W", 0.6754, 0.6198, 0.0602], ["S", 0.3413, 0.2864, 0.9993], ["S", 0.3406, 0.2866, 0.1212], ["W", 0.8414, 0.9543, 0.0602], ["S", 0.5079, 0.6198, 0.0], ["S", 0.5078, 0.6201, 0.1201], ["W", 0.6746, 0.1204, 0.0605], ["S", 0.3416, 0.7872, 0.9995], ["S", 0.3417, 0.7868, 0.1216], ["W", 0.8415, 0.4539, 0.0605], ["S", 0.508, 0.1204, 0.9996], ["S", 0.508, 0.1203, 0.1218], ["W", 0.0098, 0.7874, 0.0599], ["S", 0.6747, 0.4529, 0.9994], ["S", 0.6746, 0.4536, 0.1217], ["W", 0.0082, 0.2871, 0.0605], ["S", 0.6748, 0.9543, 0.9992], ["S", 0.6749, 0.9545, 0.1214], ["O", 0.8717, 0.5945, 0.3221], ["O", 0.7304, 0.6101, 0.4993], ["O", 0.2257, 0.4962, 0.6234], ["O", 0.9778, 0.504, 0.4196], ["Zr", 0.9641, 0.0819, 0.5253], ["Zr", 0.685, 0.8603, 0.2844], ["O", 0.2626, 0.6839, 0.8137], ["O", 0.2724, 0.1316, 0.3242], ["Zr", 0.2642, 0.9952, 0.7561], ["O", 0.3208, 0.9409, 0.2794], ["Zr", 0.1229, 0.0083, 0.3783], ["O", 0.0061, 0.09, 0.6724], ["Si", 0.4121, 0.5365, 0.5076], ["Zr", 0.8793, 0.4182, 0.647], ["Zr", 0.8172, 0.2964, 0.4487], ["O", 0.1801, 0.7223, 0.3673], ["Zr", 0.8067, 0.7996, 0.4582], ["O", 0.2807, 0.1327, 0.8096], ["Zr", 0.6578, 0.8256, 0.5686], ["O", 0.6283, 0.7751, 0.4185], ["O", 0.5056, 0.4398, 0.3161], ["O", 0.7084, 0.8793, 0.679], ["Zr", 0.2224, 0.0156, 0.613], ["O", 0.2336, 0.3256, 0.7317], ["O", 0.744, 0.7442, 0.3305], ["Zr", 0.6651, 0.1144, 0.3371], ["O", 0.7933, 0.652, 0.7245], ["O", 0.5162, 0.7034, 0.5138], ["O", 0.5358, 0.7161, 0.8812], ["O", 0.7351, 0.3651, 0.5115], ["Zr", 0.4334, 0.6724, 0.8164], ["O", 0.0696, 0.4068, 0.7925], ["O", 0.7968, 0.0269, 0.5829], ["Zr", 0.246, 0.0948, 0.4894], ["O", 0.4342, 0.9913, 0.7356], ["O", 0.9399, 0.7727, 0.4021], ["O", 0.0158, 0.8873, 0.3149], ["Zr", 0.3206, 0.3264, 0.2723], ["O", 0.311, 0.745, 0.6812], ["O", 0.4062, 0.2037, 0.7195], ["O", 0.2752, 0.2007, 0.4192], ["Zr", 0.5173, 0.5916, 0.3727], ["O", 0.3797, 0.2015, 0.2368], ["O", 0.3676, 0.4756, 0.2227], ["Zr", 0.8796, 0.6746, 0.5635], ["O", 0.721, 0.3781, 0.7106], ["O", 0.7228, 0.2245, 0.6192], ["O", 0.3253, 0.4528, 0.823], ["O", 0.2983, 0.9626, 0.541], ["O", 0.4955, 0.7159, 0.3174], ["O", 0.8607, 0.8473, 0.5381], ["O", 0.2706, 0.7157, 0.5762], ["O", 0.5732, 0.9589, 0.282], ["O", 0.2546, 0.5086, 0.4938], ["Zr", 0.375, 0.3196, 0.776], ["Si", 0.3202, 0.6673, 0.6293], ["Zr", 0.1497, 0.291, 0.6639], ["O", 0.5646, 0.8883, 0.7913], ["O", 0.1793, 0.2445, 0.4999], ["O", 0.7982, 0.3317, 0.3239], ["Zr", 0.519, 0.8654, 0.711], ["Zr", 0.5549, 0.1776, 0.6838], ["Si", 0.8911, 0.7455, 0.3399], ["O", 0.1178, 0.0409, 0.5548], ["Zr", 0.5776, 0.9291, 0.4503], ["O", 0.4543, 0.2301, 0.5076], ["O", 0.203, 0.6207, 0.285], ["O", 0.0034, 0.9967, 0.4565], ["Si", 0.3751, 0.1047, 0.2859], ["Zr", 0.1872, 0.3202, 0.4258], ["O", 0.099, 0.7904, 0.7629], ["O", 0.7074, 0.6932, 0.6073], ["O", 0.308, 0.4707, 0.3761], ["O", 0.649, 0.3067, 0.4106], ["O", 0.668, 0.0784, 0.7016], ["O", 0.7524, 0.948, 0.4893], ["O", 0.8372, 0.0791, 0.306], ["O", 0.6782, 0.7805, 0.2169], ["O", 0.0365, 0.2407, 0.5866], ["O", 0.4308, 0.0649, 0.6241], ["O", 0.3345, 0.7996, 0.476], ["Zr", 0.581, 0.1748, 0.5539], ["O", 0.0329, 0.3493, 0.3438], ["Zr", 0.8315, 0.095, 0.6563], ["O", 0.6654, 0.5389, 0.3991], ["O", 0.0164, 0.7083, 0.5057], ["O", 0.0248, 0.5751, 0.7014], ["O", 0.4978, 0.9392, 0.3805], ["Si", 0.4463, 0.3771, 0.6096], ["Zr", 0.353, 0.7969, 0.3156], ["O", 0.21, 0.9402, 0.4338], ["Zr", 0.6331, 0.6622, 0.681], ["Zr", 0.6681, 0.4076, 0.3409], ["O", 0.4782, 0.4732, 0.6612], ["O", 0.9686, 0.2772, 0.4894], ["Zr", 0.0694, 0.5876, 0.7794], ["Si", 0.0009, 0.1991, 0.3204], ["O", 0.5201, 0.9342, 0.5514], ["Zr", 0.028, 0.5252, 0.3309], ["O", 0.9652, 0.3053, 0.6793], ["O", 0.8638, 0.5197, 0.7953], ["O", 0.6356, 0.1184, 0.485], ["O", 0.9688, 0.4775, 0.2435], ["Si", 0.3529, 0.8491, 0.537], ["Zr", 0.1227, 0.7225, 0.4427], ["Si", 0.7404, 0.4962, 0.7556], ["O", 0.0534, 0.8111, 0.6114], ["O", 0.1599, 0.9604, 0.6885], ["O", 0.5888, 0.4537, 0.7795], ["Zr", 0.0003, 0.7432, 0.6872], ["O", 0.2907, 0.2388, 0.6218], ["O", 0.1081, 0.2306, 0.2731], ["O", 0.5048, 0.6769, 0.739], ["O", 0.5642, 0.3321, 0.604], ["O", 0.047, 0.1474, 0.3731], ["O", 0.5318, 0.1902, 0.3136], ["O", 0.4906, 0.7287, 0.628], ["O", 0.7649, 0.1244, 0.4042], ["Zr", 0.6066, 0.4145, 0.4679], ["O", 0.9741, 0.4795, 0.5771], ["Zr", 0.0977, 0.4157, 0.5494], ["O", 0.85, 0.5835, 0.636], ["O", 0.4297, 0.4587, 0.5587], ["O", 0.4504, 0.4747, 0.4569], ["H", 0.9085, 0.3836, 0.2307], ["H", 0.7449, 0.7739, 0.1943], ["H", 0.4448, 0.5678, 0.2149], ["H", 0.0625, 0.5142, 0.2289], ["H", 0.0156, 0.3175, 0.7753], ["H", 0.2254, 0.4236, 0.8134], ["H", 0.5688, 0.9685, 0.8082], ["H", 0.5335, 0.6799, 0.9154]]}, "definitions": "The barrier for holes is the channel's valence edge less the insulator's, and that for electrons is the insulator's conduction edge less the channel's. By our own rule, the glass's valence edge passes over one filled level for every 20 anions, which in oxides usually puts it 0.2 to 0.7 eV under the highest, and with nitrogen can put it further. Its conduction edge passes over up to as many empty levels that are spread over fewer than ten atoms.", "run_times": ["r²SCAN and HSE06 on the channel in our DFT code, 2 runs (3 to 12 atoms): 22 to 28 s each on 16 vCPUs (AMD EPYC, Intel Xeon).", "melt, quench and vibrations of the glass with PET-MAD, 6 runs (105 atoms): 1,976 to 2,163 s each on 4 vCPUs (AMD EPYC).", "r²SCAN relaxation of the glass in our DFT code, 6 runs (105 atoms): 172 to 545 s each on 16 vCPUs (AMD EPYC, Intel Xeon).", "levels of the glass in our DFT code, once with HSE06 and twice with dielectric-dependent PBE0, 6 runs (105 atoms): 219 to 463 s each on 16 vCPUs (AMD EPYC, Intel Xeon).", "melt and quench of the film with PET-MAD, 16 runs (132 atoms): 818 to 2,270 s each on 4 vCPUs (AMD EPYC, Intel Xeon).", "relaxation of the sheet on the film with PET-MAD and D3, 16 runs (168 atoms): 542 to 811 s each on 4 vCPUs (AMD EPYC).", "r²SCAN+rVV10 relaxation of the stack in our DFT code, 16 runs (168 atoms): 67 to 172 s each on 16 vCPUs (AMD EPYC, Intel Xeon)."]}